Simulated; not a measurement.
{"series": "Guests making the same hops into vacancies of amorphous Ta₅₀C₂₅N₂₅, in which only the guest changes", "guest": "Ti", "host": "amorphous Ta₅₀C₂₅N₂₅", "what": "One Ti atom on a site of Ta, hopping into a vacancy of that site's element beside it. A real glass needn't diffuse by vacancies, which can close up, above all when it's warm.", "method": "Plane-wave PAW DFT in our DFT code, in neutral cells at the host's own lattice, with a Gaussian smearing of 0.1 eV and no vibrational terms. r²SCAN relaxed the atoms to about 0.025 eV/Å, and ran climbing-image elastic bands to 0.06, at the one k-point (¼, ¼, ¼) and without the program's default test that a top has only one unstable direction. Its energies are single points with a search for lower electronic states, on a shifted 2×2×2 mesh, with a smooth cutoff centred on 510 eV, and are extrapolated to no smearing. PBEsol and RPBE have the same structures, scaled to the host's volume in that functional, with no relaxation or search of their own, so a very low barrier can come out negative. They start from r²SCAN's state, or for a foreign guest from V to Ni afresh, with a moment on it.", "search": "The learned potential PET-MAD-S 1.6 tried 24 random vacancies, each with up to three of its nearest like atoms. 22 stayed open at both ends of a hop with a barrier, and each took its easiest such hop. r²SCAN ran 12 of them for the host's own atom, and these are among those that it confirmed. So they aren't a fair sample of all its sites, and probably favour that atom over a guest. A guest starts from that atom's band. The potential also relaxed three bowed paths for it, and r²SCAN ran the lowest that went another way, if that was about as low. Other neighbours' hops, and the vacancy's way back round the guest, weren't tried.", "definitions": "The substitution energy is that of exchanging a host atom for the guest, with both elements as reservoirs. It and the binding count from any lower state to which the host relaxed once its atom was put back (host_settled_by_eV). A vacancy's formation energy is against its own element too. The binding is positive where the guest makes the vacancy cheaper to form. The barrier is the path's top over its start. The activation over the host's own atom is the guest's barrier, less that atom's on the same hop and less the binding. An element's reference is its crystal, relaxed in each functional: hexagonal close-packed Ti; body-centred cubic Ta. A rate is (kT/h) exp(−barrier/kT), with that prefactor assumed, for a guest that is already at the start. It ignores the hop back, and so is no rate of diffusion. Neighbours lie within 0.45 Å of the sum of the two covalent radii. Charges and volumes are Bader's, and are null where the program warned of unstable basins at or beside the guest, and for Be, whose charges proved erratic. Moments are Hirshfeld's, and in a host that is otherwise no magnet a small one on the cell alone may be an artefact. atoms_near lists those within 3.6 Å of the guest, by their x, y and z from it in Å. band is at the one k-point, and gives each image's distance of the guest from its start in Å, and its energy in eV. Of the other bands, an unfinished one was usually stopped as too high, so its top is no saddle, and one to no well ends under 0.05 eV below its top. band's_warnings are the program's own codes. estimated_change_at_a_relaxed_volume_eV comes from the pressures and the bulk modulus, and isn't included in any value.", "lab_check": "This sort of host hasn't been checked. In metallic glasses, changes between guests in the main method's mean activation over the host's own atom missed those in measured activation energies of diffusion by 105% of their size.", "known_errors": "Sites differ, and one guest's barriers in one host scatter by a median 60% of their mean. A missed path leaves a barrier too high. Twice as many bowed paths from another seed moved 48 barriers by a mean of 0.000 eV (0.0% of their mean size). Going from the one k-point to the mesh moved 1309 barriers of voids and vacancies by a mean of 0.05 eV (5% of their mean size), and a 3×3×3 mesh then moved 16 voids' barriers by a mean of 0.02 eV (1% of their mean size). VASP's r²SCAN, on the same structures, differed from 23 barriers by a mean of 0.005 eV (0.5% of their mean size). The test of a top's order left 13 voids' barriers unchanged, 12 of them in metallic glasses. Three more, in trial cells of nitrides, gave no comparison, as the repeat found a lower start. No larger cell was tried.", "the_host": {"cells": "3 periodic cells with no surface, chosen from four or five for a low energy and no strong Bragg peak, though so small a cell can be partly ordered or demixed. Learned potentials quenched them from the melt (NEP89, under 1 GPa, at about 800 K/ps; PET-MAD-S 1.6 at about 400 K/ps), with springs to keep hot anions from pairing. The learned PET-MAD-S 1.6 annealed each briefly and kept whichever of 370 or more local disturbances, swaps of unlike atoms among them, lowered it, and r²SCAN relaxed it to about zero stress. Such a glass can still settle further, and a deposited film can be more porous, less pure or crystalline.", "atoms_in_a_cell": {"C": 28, "N": 28, "Ta": 56}, "in_r²SCAN_without_spin": {"density_g_cm3": 13.26, "one_cell's_rough_bulk_modulus_GPa": 240, "states_at_the_Fermi_level_per_eV_and_atom": 0.29, "mean_Bader_charges_e": {"C": -1.75, "N": -1.7, "Ta": 1.73}}}, "over_the_hops": {"on_Ta_sites": {"substitution_energy_eV": {"count": 4, "mean": {"r²SCAN": -0.85, "PBEsol": -0.77, "RPBE": -0.76}, "r²SCAN's_range": [-0.92, -0.72], "r²SCAN's_standard_error": 0.04, "methods'_agreement_beyond_0.05_eV": {"on_each_member's_sign": {"agree": 4, "disagree": 0}, "on_each_pair's_order": {"agree": 3, "disagree": 0, "too_close_to_tell": 3}}}, "binding_to_the_vacancy_eV": {"count": 4, "mean": {"r²SCAN": -0.14, "PBEsol": -0.14, "RPBE": -0.12}, "r²SCAN's_range": [-0.19, -0.1], "r²SCAN's_standard_error": 0.02, "methods'_agreement_beyond_0.05_eV": {"on_each_member's_sign": {"agree": 4, "disagree": 0}, "on_each_pair's_order": {"agree": 2, "disagree": 0, "too_close_to_tell": 4}}}, "barrier_eV": {"count": 4, "mean": {"r²SCAN": 0.79, "PBEsol": 0.83, "RPBE": 0.72}, "r²SCAN's_range": [0.63, 0.98], "r²SCAN's_standard_error": 0.08, "methods'_agreement_beyond_0.05_eV": {"on_each_member's_sign": {"agree": 4, "disagree": 0}, "on_each_pair's_order": {"agree": 4, "disagree": 2}}}, "activation_over_the_host's_own_atom_eV": {"count": 4, "mean": {"r²SCAN": -0.42, "PBEsol": -0.35, "RPBE": -0.41}, "r²SCAN's_range": [-0.63, -0.22], "r²SCAN's_standard_error": 0.09, "methods'_agreement_beyond_0.05_eV": {"on_each_member's_sign": {"agree": 4, "disagree": 0}, "on_each_pair's_order": {"agree": 6, "disagree": 0}}}}}, "hops": [{"hop": 1, "cell": 1, "between_sites_of": "Ta", "barrier_eV": {"r²SCAN": 0.9, "PBEsol": 0.97, "RPBE": 0.89}, "end_over_start_eV": {"r²SCAN": -1.3, "PBEsol": -1.28, "RPBE": -1.07}, "substitution_energy_eV": {"r²SCAN": -0.72, "PBEsol": -0.67, "RPBE": -0.63}, "binding_to_the_vacancy_eV": {"r²SCAN": -0.19, "PBEsol": -0.21, "RPBE": -0.17}, "activation_over_the_host's_own_atom_eV": {"r²SCAN": -0.45, "PBEsol": -0.4, "RPBE": -0.47}, "barrier_of_the_host's_own_atom_eV": {"r²SCAN": 1.54, "PBEsol": 1.58, "RPBE": 1.54}, "vacancy's_formation_energy_with_no_guest_eV": {"r²SCAN": 2.7, "PBEsol": 3.16, "RPBE": 2.43}, "log10_of_the_hop's_rate_per_s": {"100 °C": {"r²SCAN": 0.8, "PBEsol": -0.2, "RPBE": 0.8, "spread": 1.0}, "400 °C": {"r²SCAN": 6.4, "PBEsol": 5.9, "RPBE": 6.5, "spread": 0.6}}, "in_r²SCAN": {"with_no_vacancy": {"distance_from_the_site_Å": 0.0, "neighbours": {"C": {"count": 3, "shortest_Å": 2.03, "mean_Å": 2.11}, "Ta": {"count": 11, "shortest_Å": 2.79, "mean_Å": 3.08}}, "charge_e": 1.3, "volume_Å³": 10.2, "moment_μB": 0.0}, "at_the_start": {"neighbours": {"C": {"count": 3, "shortest_Å": 2.02, "mean_Å": 2.13}, "Ta": {"count": 10, "shortest_Å": 2.82, "mean_Å": 3.12}}, "charge_e": 1.36, "volume_Å³": 10.9, "moment_μB": 0.0, "atoms_near": "C 0.27 -1.10 -1.68; C 0.78 1.90 0.54; C -1.96 -1.00 0.48; Ta -2.61 0.84 -0.64; Ta 0.75 -2.72 -0.51; Ta -1.72 0.11 2.37; Ta -0.15 0.60 -2.92; Ta 1.55 0.91 2.41; Ta -0.14 2.92 -1.18; Ta -1.89 -2.04 -1.54; Ta -0.84 2.79 1.62; Ta 1.60 -2.04 2.21; N -1.82 2.07 -2.15; C -2.77 1.73 1.40; Ta -1.46 -2.77 1.72; C 1.25 2.01 -2.70"}, "at_the_top": {"neighbours": {"C": {"count": 3, "shortest_Å": 2.02, "mean_Å": 2.28}, "Ta": {"count": 9, "shortest_Å": 2.83, "mean_Å": 3.28}}, "charge_e": 1.38, "volume_Å³": 12.7, "moment_μB": 0.0, "atoms_near": "C -0.01 1.80 0.92; C -0.61 -1.36 -1.38; C 0.47 1.64 -2.22; Ta -0.96 0.32 -2.64; Ta -0.08 -2.94 -0.19; Ta 0.77 0.66 2.79; Ta -0.94 2.73 -0.88; C -2.80 -1.36 0.80; N 2.82 -0.57 -1.57; Ta -3.33 0.51 -0.31; Ta 0.79 -2.28 2.53; Ta -2.44 -0.22 2.59; Ta -1.62 2.55 1.95"}, "moving_most_across_the_top": "the guest", "at_the_end": {"neighbours": {"C": {"count": 2, "shortest_Å": 2.05, "mean_Å": 2.11}, "N": {"count": 2, "shortest_Å": 1.99, "mean_Å": 2.02}, "Ta": {"count": 9, "shortest_Å": 3.05, "mean_Å": 3.31}}, "charge_e": 1.77, "volume_Å³": 10.2, "moment_μB": 0.0}, "jump_Å": 2.69, "neighbours_left_behind": 9, "other_atoms_that_moved_over_1_Å": [], "band": [[0.0, 0.0], [0.4, 0.36], [0.9], [1.4, 0.13], [1.8, -0.82], [2.1, -1.14], [2.4, -1.14], [2.7, -1.3]], "moved_with_spin": false, "rise_in_the_cell's_pressure_from_start_to_top_GPa": 0.17, "estimated_change_at_a_relaxed_volume_eV": {"barrier": 0.0}}}, {"hop": 2, "cell": 2, "between_sites_of": "Ta", "barrier_eV": {"r²SCAN": 0.63, "PBEsol": 0.68, "RPBE": 0.48}, "end_over_start_eV": {"r²SCAN": -0.32, "PBEsol": -0.36, "RPBE": -0.34}, "substitution_energy_eV": {"r²SCAN": -0.92, "PBEsol": -0.82, "RPBE": -0.83}, "binding_to_the_vacancy_eV": {"r²SCAN": -0.11, "PBEsol": -0.13, "RPBE": -0.08}, "activation_over_the_host's_own_atom_eV": {"r²SCAN": -0.37, "PBEsol": -0.3, "RPBE": -0.34}, "barrier_of_the_host's_own_atom_eV": {"r²SCAN": 1.11, "PBEsol": 1.12, "RPBE": 0.91}, "vacancy's_formation_energy_with_no_guest_eV": {"r²SCAN": 2.4, "PBEsol": 2.93, "RPBE": 2.15}, "log10_of_the_hop's_rate_per_s": {"100 °C": {"r²SCAN": 4.4, "PBEsol": 3.7, "RPBE": 6.3, "spread": 2.6}, "400 °C": {"r²SCAN": 8.4, "PBEsol": 8.1, "RPBE": 9.5, "spread": 1.4}}, "in_r²SCAN": {"with_no_vacancy": {"distance_from_the_site_Å": 0.1, "neighbours": {"C": {"count": 4, "shortest_Å": 2.26, "mean_Å": 2.4}, "N": {"count": 2, "shortest_Å": 2.08, "mean_Å": 2.11}, "Ta": {"count": 10, "shortest_Å": 2.77, "mean_Å": 3.15}}, "charge_e": 1.64, "volume_Å³": 9.0, "moment_μB": 0.0}, "at_the_start": {"neighbours": {"C": {"count": 4, "shortest_Å": 2.2, "mean_Å": 2.32}, "N": {"count": 2, "shortest_Å": 2.17, "mean_Å": 2.35}, "Ta": {"count": 10, "shortest_Å": 2.84, "mean_Å": 3.29}}, "charge_e": 1.73, "volume_Å³": 10.0, "moment_μB": 0.0, "atoms_near": "N -1.83 -0.51 -1.04; C 0.52 1.56 1.46; C 0.13 1.56 -1.61; C 1.06 -1.14 -1.75; C 0.38 -2.39 0.58; N -1.84 -0.65 1.60; Ta -0.75 -2.47 -1.19; Ta -1.72 1.37 2.09; Ta -0.25 -0.11 -3.09; Ta -0.01 3.16 -0.02; Ta -2.64 1.49 -1.16; Ta 1.53 0.46 2.93; C 1.09 2.63 -1.91; Ta 1.85 -2.21 2.03; Ta 2.23 -2.63 -0.85; Ta -1.10 -2.58 2.19; Ta -3.17 -1.66 0.31"}, "at_the_top": {"neighbours": {"C": {"count": 4, "shortest_Å": 2.16, "mean_Å": 2.28}, "Ta": {"count": 7, "shortest_Å": 3.0, "mean_Å": 3.21}}, "charge_e": 1.7, "volume_Å³": 11.3, "moment_μB": 0.0, "atoms_near": "C 0.26 -1.17 -1.80; C -0.25 1.63 1.53; C -0.51 1.67 -1.56; C -0.46 -2.24 0.64; C 2.49 -1.51 0.63; Ta -1.60 -2.27 -1.11; N -2.86 -0.45 -0.96; Ta 1.41 -2.66 -0.83; Ta 0.99 -2.14 2.09; Ta 0.72 0.53 3.03; Ta -1.01 0.04 -3.04; Ta -0.84 3.14 0.09; N -2.78 -0.59 1.70; C 0.43 2.83 -1.71; C 2.90 0.58 -1.97; Ta -2.52 1.38 2.12"}, "moving_most_across_the_top": "the guest", "at_the_end": {"neighbours": {"C": {"count": 5, "shortest_Å": 2.07, "mean_Å": 2.33}, "Ta": {"count": 9, "shortest_Å": 3.08, "mean_Å": 3.37}}, "charge_e": 1.72, "volume_Å³": 10.9, "moment_μB": 0.0}, "jump_Å": 2.05, "neighbours_left_behind": 8, "other_atoms_that_moved_over_1_Å": [], "band": [[0.0, 0.0], [0.1, 0.1], [0.8, 0.56], [1.3, 0.33], [1.8, -0.03], [2.0, -0.47], [2.0, -0.54]], "moved_with_spin": false, "rise_in_the_cell's_pressure_from_start_to_top_GPa": 0.43, "estimated_change_at_a_relaxed_volume_eV": {"barrier": 0.01}}}, {"hop": 3, "cell": 2, "between_sites_of": "Ta", "barrier_eV": {"r²SCAN": 0.67, "PBEsol": 0.62, "RPBE": 0.66}, "end_over_start_eV": {"r²SCAN": -0.27, "PBEsol": -0.4, "RPBE": -0.26}, "substitution_energy_eV": {"PBEsol": -0.81, "RPBE": -0.77}, "binding_to_the_vacancy_eV": {"r²SCAN": -0.1, "PBEsol": -0.11, "RPBE": -0.09}, "activation_over_the_host's_own_atom_eV": {"r²SCAN": -0.22, "PBEsol": -0.1, "RPBE": -0.2}, "barrier_of_the_host's_own_atom_eV": {"r²SCAN": 0.99, "PBEsol": 0.83, "RPBE": 0.94}, "vacancy's_formation_energy_with_no_guest_eV": {"r²SCAN": 2.45, "PBEsol": 3.0, "RPBE": 2.22}, "log10_of_the_hop's_rate_per_s": {"100 °C": {"r²SCAN": 3.8, "PBEsol": 4.6, "RPBE": 4.0, "spread": 0.8}, "400 °C": {"r²SCAN": 8.1, "PBEsol": 8.5, "RPBE": 8.2, "spread": 0.4}}, "in_r²SCAN": {"with_no_vacancy": {"distance_from_the_site_Å": 0.0, "neighbours": {"C": {"count": 3, "shortest_Å": 2.01, "mean_Å": 2.19}, "N": {"count": 1, "shortest_Å": 2.04, "mean_Å": 2.04}, "Ta": {"count": 11, "shortest_Å": 2.73, "mean_Å": 3.12}}, "charge_e": 1.45, "volume_Å³": 9.9, "moment_μB": 0.0}, "at_the_start": {"neighbours": {"C": {"count": 3, "shortest_Å": 2.05, "mean_Å": 2.15}, "N": {"count": 1, "shortest_Å": 2.02, "mean_Å": 2.02}, "Ta": {"count": 10, "shortest_Å": 2.89, "mean_Å": 3.22}}, "charge_e": 1.61, "volume_Å³": 10.3, "moment_μB": 0.0, "atoms_near": "N 1.22 0.42 1.55; C -1.33 -0.44 -1.50; C -1.45 0.32 1.48; C 1.61 0.45 -1.56; Ta -2.81 -0.67 0.04; Ta 2.57 1.45 0.10; Ta -0.19 -0.69 3.00; Ta 0.50 -0.79 -2.97; Ta 2.67 -1.42 -0.88; Ta 2.39 -1.21 1.89; C 1.10 -2.65 -1.71; Ta -1.12 -2.73 -1.63; Ta 0.78 2.34 -2.35; Ta -2.00 1.97 -1.99; Ta 0.72 -3.39 0.39; C -2.86 0.48 1.97; N 0.89 -2.53 2.39"}, "at_the_top": {"neighbours": {"C": {"count": 4, "shortest_Å": 2.04, "mean_Å": 2.47}, "N": {"count": 1, "shortest_Å": 2.0, "mean_Å": 2.0}, "Ta": {"count": 9, "shortest_Å": 2.9, "mean_Å": 3.28}}, "charge_e": 1.7, "volume_Å³": 10.1, "moment_μB": 0.0, "atoms_near": "N 1.40 -1.04 0.99; C -1.31 -1.01 1.19; C -0.83 1.94 -0.97; C -1.02 -1.74 -1.81; C 2.03 1.54 1.16; Ta 2.88 0.03 -0.36; C 1.96 -0.86 -2.07; Ta -1.72 0.54 -2.42; Ta -1.45 0.52 2.72; Ta -2.46 -2.01 -0.34; Ta 1.05 1.01 -2.86; Ta 0.02 -2.07 2.52; C -2.71 -0.84 1.65; N -0.90 2.39 2.08; Ta 2.16 0.11 2.64; N -3.29 -0.08 -0.97"}, "moving_most_across_the_top": "the guest", "at_the_end": {"neighbours": {"C": {"count": 3, "shortest_Å": 2.18, "mean_Å": 2.21}, "N": {"count": 2, "shortest_Å": 2.14, "mean_Å": 2.21}, "Ta": {"count": 11, "shortest_Å": 2.79, "mean_Å": 3.26}}, "charge_e": 1.64, "volume_Å³": 9.6, "moment_μB": 0.0}, "jump_Å": 2.28, "neighbours_left_behind": 7, "other_atoms_that_moved_over_1_Å": [], "band": [[0.0, 0.0], [0.5, 0.15], [0.7, 0.24], [1.1, 0.42], [1.5, 0.73], [2.1, -0.05], [2.3, -0.18]], "moved_with_spin": false, "rise_in_the_cell's_pressure_from_start_to_top_GPa": -0.3, "estimated_change_at_a_relaxed_volume_eV": {"barrier": -0.02}}}, {"hop": 4, "cell": 3, "between_sites_of": "Ta", "barrier_eV": {"r²SCAN": 0.98, "PBEsol": 1.05, "RPBE": 0.83}, "end_over_start_eV": {"r²SCAN": -0.73, "PBEsol": -0.74, "RPBE": -0.72}, "substitution_energy_eV": {"r²SCAN": -0.9, "PBEsol": -0.79, "RPBE": -0.81}, "binding_to_the_vacancy_eV": {"r²SCAN": -0.15, "PBEsol": -0.11, "RPBE": -0.14}, "activation_over_the_host's_own_atom_eV": {"r²SCAN": -0.63, "PBEsol": -0.62, "RPBE": -0.64}, "barrier_of_the_host's_own_atom_eV": {"r²SCAN": 1.76, "PBEsol": 1.78, "RPBE": 1.61}, "vacancy's_formation_energy_with_no_guest_eV": {"PBEsol": 3.62, "RPBE": 2.88}, "log10_of_the_hop's_rate_per_s": {"100 °C": {"r²SCAN": -0.3, "PBEsol": -1.2, "RPBE": 1.7, "spread": 2.9}, "400 °C": {"r²SCAN": 5.8, "PBEsol": 5.3, "RPBE": 6.9, "spread": 1.6}}, "in_r²SCAN": {"with_no_vacancy": {"distance_from_the_site_Å": 0.1, "neighbours": {"C": {"count": 1, "shortest_Å": 2.38, "mean_Å": 2.38}, "N": {"count": 5, "shortest_Å": 2.07, "mean_Å": 2.14}, "Ta": {"count": 7, "shortest_Å": 2.83, "mean_Å": 3.02}}, "charge_e": 1.8, "volume_Å³": 8.6, "moment_μB": 0.0}, "at_the_start": {"neighbours": {"C": {"count": 1, "shortest_Å": 2.16, "mean_Å": 2.16}, "N": {"count": 4, "shortest_Å": 1.93, "mean_Å": 2.11}, "Ta": {"count": 8, "shortest_Å": 2.83, "mean_Å": 3.31}}, "charge_e": 1.91, "volume_Å³": 8.8, "moment_μB": 0.0, "atoms_near": "N 1.58 -0.42 1.02; N -1.06 -1.58 0.36; N -0.33 1.51 -1.50; C -1.21 1.19 1.33; N 1.16 -1.38 -1.61; Ta -0.45 2.79 0.25; Ta -0.55 -2.68 -1.41; Ta 3.03 -0.31 -0.45; N -2.05 -1.09 -2.05; Ta -3.03 -1.25 -0.05; Ta 1.71 -2.37 1.81; Ta 1.61 2.29 -2.06; Ta -1.01 0.53 -3.34"}, "at_the_top": {"neighbours": {"C": {"count": 1, "shortest_Å": 1.96, "mean_Å": 1.96}, "N": {"count": 2, "shortest_Å": 1.89, "mean_Å": 1.92}, "Ta": {"count": 8, "shortest_Å": 2.8, "mean_Å": 3.33}}, "charge_e": 1.8, "volume_Å³": 10.2, "moment_μB": 0.0, "atoms_near": "N 1.79 -0.60 0.15; N -0.98 -1.59 -0.53; C -1.49 1.17 0.51; Ta -0.47 2.66 -0.72; N -0.39 1.52 -2.46; Ta 1.79 -2.53 0.96; C 1.49 -1.23 2.65; Ta -2.93 -1.18 -0.92; N 1.37 -1.59 -2.54; Ta 2.88 0.24 1.65; Ta 3.08 -0.49 -1.41; Ta -1.28 -3.10 0.81; Ta -0.45 -2.67 -2.26; N -1.70 -1.91 2.43; Ta -1.43 2.32 2.30"}, "moving_most_across_the_top": "the guest", "at_the_end": {"neighbours": {"C": {"count": 2, "shortest_Å": 2.04, "mean_Å": 2.2}, "N": {"count": 3, "shortest_Å": 2.01, "mean_Å": 2.12}, "Ta": {"count": 9, "shortest_Å": 2.94, "mean_Å": 3.18}}, "charge_e": 1.77, "volume_Å³": 8.9, "moment_μB": 0.0}, "jump_Å": 2.08, "neighbours_left_behind": 6, "other_atoms_that_moved_over_1_Å": [], "band": [[0.0, 0.0], [0.2, 0.06], [0.5, 0.42], [0.9], [1.6, -0.07], [2.0, -0.76], [2.1, -0.84]], "moved_with_spin": false, "rise_in_the_cell's_pressure_from_start_to_top_GPa": 0.82, "estimated_change_at_a_relaxed_volume_eV": {"barrier": 0.01}}}], "run_times": ["r²SCAN relaxations and elastic bands in our DFT code, for a hop into a vacancy, 4 runs (111 atoms): 32 to 45 s each on one H200.", "searches for lower electronic states, and single points in r²SCAN, PBEsol and RPBE, in our DFT code, 6 runs (111 to 112 atoms): 37 to 116 s each on one H200.", "a search for paths on the learned potential PET-MAD-S 1.6, 4 runs (111 atoms): 444 to 534 s each on 4 vCPUs (AMD EPYC).", "r²SCAN relaxations and elastic bands in our DFT code, for a hop into a vacancy, 4 runs (111 atoms): 544 to 1,215 s each on 16 vCPUs (Intel Xeon, Intel Xeon 6975P-C).", "searches for lower electronic states, and single points in r²SCAN, PBEsol and RPBE, in our DFT code, 5 runs (111 to 112 atoms): 44 to 138 s each on one H100.", "r²SCAN relaxations in our DFT code, of a guest on the host's site, 4 runs (112 atoms): 175 to 227 s each on 8 vCPUs (AMD EPYC).", "searches for lower electronic states, and single points in r²SCAN, PBEsol and RPBE, in our DFT code, 4 runs (112 atoms): 1,070 to 3,662 s each on 16 vCPUs (AMD EPYC, AMD EPYC 9755, Intel Xeon).", "r²SCAN relaxation of an element's crystal in our DFT code, 2 runs (1 to 2 atoms): 11 to 12 s each on 8 vCPUs (AMD EPYC).", "PBEsol relaxation of an element's crystal in our DFT code, 2 runs (1 to 2 atoms): 8 s each on 8 vCPUs (AMD EPYC).", "RPBE relaxation of an element's crystal in our DFT code, 2 runs (1 to 2 atoms): 8 to 9 s each on 8 vCPUs (AMD EPYC)."]}